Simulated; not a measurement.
{"formula": "ZrPd5", "space_group": "Cmmm", "property": "optical response and colour of a metal", "method": {"name": "r²SCAN", "program": "dft", "known_error": "In our tests on 21 metals, its reflectance near 633 nm missed the measured one by 4 percentage points in the median, but by 19 to 28 in copper, TiN and AuAl₂, and in an earlier test by 38 in VN."}, "notes": ["The spectrum is that of independent particles, without local fields or spin–orbit coupling. The free electrons' damping isn't calculated, but taken as 0.1 eV. The transitions between bands are smeared by 0.1 eV, and their lifetimes, which would smooth peaks and dips, are left out.", "A reflectance is a flat surface's at normal incidence, and the colour is that of its mirror reflection in daylight. They and ε are means over polarisations. The film is free-standing and has that mean ε, and the sunlight is AM1.5G. The sphere is far smaller than the wavelength, and a value for a range is a mean over photon energy. The dip is the lowest clear local minimum from 390 to 750 nm, and its place is only rough.", "The lowest plasmon is taken as the first energy at which ε₁ rises through zero with an ε₂ under 2, or under 5 if that zero is sharp. The strongest peak of energy loss can lie far higher. Over 8 eV ε₁ often grazes zero, so the plasmon can be many eV wide, and another zero could have counted. Its energy hasn't been tested against measurement."], "values": {"unscreened_plasma_energy_of_free_electrons_eV": 4.16, "least_unscreened_plasma_energy_over_polarisations_eV": 3.72, "polarisation_of_plasmon_and_onset": "along c", "lowest_plasmon_eV": 8.88, "interband_onset_eV": null, "reflectance_percent": {"450 nm": 60, "550 nm": 59, "633 nm": 54, "650 nm": 54}, "permittivity_at_633_nm": {"ε1": 9.5, "ε2": 26}, "dip_in_reflectance": {"wavelength_nm": 690, "reflectance_percent": 53}, "interband_ε2": {"0.5 eV": 38, "0.75 eV": 37, "1 eV": 39, "1.25 eV": 30, "1.5 eV": 25, "2 eV": 26, "3 eV": 18, "5 eV": 7.6}, "colour_CIELAB": {"L*": 81, "a*": -3, "b*": -1, "C*": 3}, "sunlight_absorbed_by_an_opaque_piece_percent": 42, "daylight_through_a_10_nm_film_percent": 14, "width_of_hyperbolic_range_eV": 0.0, "absorption_of_a_small_sphere_in_water_um2_per_um3": {"400 to 700 nm": 11, "700 to 1350 nm": 4.6}, "mean_interband_ε2_from_800_to_2500_nm": 33}, "structure": {"cell": {"a": 4.002, "b": 11.763, "c": 4.001}, "sites": [["Zr", "2a", 0, 0, 0], ["Pd", "2c", 0.5, 0, 0.5], ["Pd", "4i", 0, 0.3359, 0], ["Pd", "4j", 0, 0.1671, 0.5]], "relaxed_in": "r²SCAN", "starting_structure": "a calculated one from the Open Quantum Materials Database"}, "ground_state": {"method": "r²SCAN", "program": "dft", "energy_above_hull_meV_per_atom": 0, "magnetic_order": "none"}, "notes_on_the_results": {"notes": ["The free electrons' plasma energy is 4.16 eV (4.2 along a, 3.7 along b and 4.5 along c). The plasmon is given for light polarised along c, where the crystal conducts best. That polarisation's ε₁ first rises through zero at 1.47 eV, but with an ε₂ of 25 that is too damped to count as a plasmon. The lowest zero that is sharp, or has little loss, is the plasmon at 8.88 eV.", "Up to 8 eV, the mean ε₂ of the transitions between bands has local peaks of 40 at 0.9 eV and 31 at 2.2 eV. For light polarised along c, the ε₂ of the transitions between bands is already over 1 at 0.3 eV, the lowest energy that is looked at, so no onset is given. A clear window, in which it stays under 1 just above the plasmon, is looked for only where the plasmon lies under 5 eV.", "At 633 nm, depending on the polarisation, it reflects 58% along a, 52% along b and 53% along c, a contrast of 5 points by the unrounded values.", "The absorption of a small sphere of it in water has no strong, clear peak between 0.5 and 5 eV, but rises to 67 μm² per μm³ by 5 eV. The sphere's plasmon needs ε₁ near −3.5 and a small ε₂.", "From 0.53 eV to 1.46 eV, ε₁ is negative for one polarisation and positive for another, and that is the widest of several such stretches. But to count as hyperbolic it has to be larger in size than ε₂ in both, and no such range is 0.05 eV wide. Within that stretch it comes nearest at 0.64 eV, where ε is −9.9 + 35i along a, 16 + 41i along b and −18 + 43i along c."]}, "run_times": {"this_property": ["r²SCAN single point with independent-particle optics (6 atoms, 648 k-points, 59 empty bands, k·p interpolation between the k-points): 20 min on 4 vCPUs (AMD EPYC)."]}}